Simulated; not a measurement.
{"molecule": "C6H5I", "what": "The cross section and rate for the ionisation of iodobenzene by electrons, with its polarisability, in the gas", "formula": "C6H5I", "smiles": "Ic1ccccc1", "about": "Each species is calculated as one molecule in vacuum, in its lowest form found. Molecules are chosen to fill series, and some have never been made.", "series": ["The ions of the benzenes PhX, in the gas"], "method": {"structure": "The lowest form found of the neutral, a singlet, from starts that the learned potential OrbMol-v2 proposed. It was relaxed in ωB97X-D3(BJ), in PySCF.", "cross_section": "The binary-encounter-Bethe (BEB) model of Kim and Rudd (Phys. Rev. A 50, 3954), a formula with no fitted constant, on the binding and kinetic energies of Hartree–Fock orbitals from PySCF 2.15.1. Those are in def2-TZVP. The level with the largest share (96%) of the orbital that ωB97X-D3(BJ)'s ion lacks is moved to ωB97M-V's vertical ionisation energy, as is any that lies above that, and the others keep Hartree–Fock's energies, which are often too deep. The rates depend strongly on those levels, so they're rougher than the peak. It's the total over all the ions that a collision gives, but leaves out excitation followed by autoionisation. Orbitals of like energies are listed together. Atoms beyond Ne have that basis uncontracted, and SBKJC core potentials, after Huo and Kim (Chem. Phys. Lett. 319, 576). Ionisation from those cores is left out.", "on_G₀W₀'s_levels": "The same sum, on ωB97X-D3(BJ)'s orbitals in that basis, with their binding energies from PySCF's G₀W₀ (density-fitted, by analytic continuation), and with no level moved. Each estimates a band of the photoelectron spectrum, without spin–orbit coupling, though beyond about 20 eV a real band often breaks up into satellites. Levels that DFT puts deeper than 40 eV only keep DFT's energies, and are marked so. A level's make-up is Löwdin's, in the free atoms' orbitals.", "dipole_and_polarisability": "ωB97M-V without its VV10 term, in PySCF, with all electrons in x2c-TZVPPall and diffuse functions. The polarisability is the electronic part alone, from the dipole in small static fields."}, "checks_against_measurements": ["On 13 measured peak cross sections of main-group molecules (etchants, CO2 and halides of Si, Ga, Ge and Sn), BEB on Hartree–Fock's levels is off by a mean of 1.54 Å² (20.6%), and it misses the limits that were set beforehand (20% in values, 50% in their differences, and 85% of those with the right sign). Its mean signed error is -9.8%, and its largest is 3.71 Å². Its differences between related molecules are 38% off, and 10 of the 11 that are clearly not zero have the right sign. On those 13, BEB on G₀W₀'s levels is off by 22.7%, and misses the limits too. On 7 more (alcohols, oxides of nitrogen and C2H2), which are too few to judge, the two are off by 12.5% and 20.6%, or 16.1% and 19.5% with a rough value for SiMe4.", "The rates, and the cross sections away from the peak, aren't checked.", "On 240 measured photoelectron bands up to 20 eV, of 50 small closed-shell molecules with no metal (matched in order), G₀W₀ is off by a mean of 0.24 eV (1.6%) and at most 1.0 eV, which passes the limit of 3% that was set beforehand. On 58 measured first bands of closed shells, many with heavy atoms, G₀W₀ is off by a mean of 0.15 eV (1.3%) and at most 0.5 eV, which passes the limit of 3% that was set beforehand. Radicals' aren't checked.", "On 16 measured polarisabilities (of hydrides, halides, three metallocenes and OsO4), ωB97M-V is off by a mean of 0.31 Å³ (3.6%), which passes the limit of 6% that was set beforehand, as do its trends. It had no case like this one, so this counts as unchecked."], "vertical_ionisation_energy_eV": {"ωB97M-V": 8.75, "PBE0-D3(BJ)": 8.57, "r²SCAN-D4": 8.48, "B2GP-PLYP-D3(BJ)": 8.68, "CCSD(T)": 8.8}, "Hartree–Fock_orbitals_[binding_eV,kinetic_eV,electrons]": [[8.8, 23.6, 2, "moved to the ionisation energy"], [9.6, 28.1, 2], [10.1, 14.6, 2], [11.0, 18.9, 2], [12.6, 29.8, 2], [14.0, 37.6, 2], [14.4, 23.4, 2], [15.3, 32.5, 2], [16.4, 32.4, 2], [17.4, 33.6, 2], [17.5, 39.6, 2], [19.3, 26.7, 2], [22.0, 34.7, 2], [23.0, 39.1, 2], [24.6, 21.0, 2], [28.2, 40.9, 4], [31.9, 39.1, 2], [306.3, 435.9, 12]], "BEB_cross_section_Å²": {"10 eV": 0.336, "12 eV": 1.6, "15 eV": 3.78, "20 eV": 7.47, "30 eV": 12.6, "50 eV": 16.6, "70 eV": 17.2, "100 eV": 16.4, "200 eV": 12.7, "500 eV": 7.29, "1000 eV": 4.38}, "its_peak": {"eV": 68, "Å²": 17.2}, "BEB_rate_coefficient_for_Maxwellian_electrons_m³_per_s": {"kT = 2 eV": {"value": 7.5e-16, "with_the_methods'_highest_and_lowest_ionisation_energies": [7.4e-16, 8.2e-16]}, "kT = 3 eV": {"value": 5.2e-15, "with_the_methods'_highest_and_lowest_ionisation_energies": [5.1e-15, 5.4e-15]}, "kT = 5 eV": {"value": 2.9e-14, "with_the_methods'_highest_and_lowest_ionisation_energies": [2.9e-14, 3e-14]}, "kT = 10 eV": {"value": 1.3e-13, "with_the_methods'_highest_and_lowest_ionisation_energies": [1.3e-13, 1.4e-13]}}, "on_G₀W₀'s_levels": {"G₀W₀_levels_[binding_eV,kinetic_eV,electrons,make-up]": [[8.8, 23.6, 2, "53% I 5p, 46% C 2p"], [9.6, 30.2, 2, "98% C 2p"], [9.8, 15.2, 2, "97% I 5p"], [10.6, 21.3, 2, "56% C 2p, 42% I 5p"], [11.8, 32.3, 2, "53% C 2p, 32% I 5p"], [12.7, 38.2, 2, "69% C 2p, 30% H 1s"], [13.2, 24.8, 2, "92% C 2p"], [14.1, 32.0, 2, "60% C 2p"], [14.9, 33.3, 2, "72% C 2p, 25% H 1s"], [15.5, 39.7, 2, "94% C 2p"], [15.8, 34.7, 2, "42% C 2p, 36% H 1s"], [17.5, 26.8, 2, "57% C 2p, 25% H 1s"], [19.4, 37.3, 2, "49% C 2p, 25% C 2s"], [20.1, 39.7, 2, "52% C 2p, 30% C 2s"], [21.3, 22.5, 2, "56% I 5s, 25% C 2p"], [24.0, 43.3, 2, "59% C 2s, 28% C 2p"], [24.1, 36.9, 2, "51% C 2s, 26% C 2p"], [26.9, 39.5, 2, "72% C 2s"], [280.2, 435.4, 12, "99% C 1s", "DFT's"]], "BEB_cross_section_Å²": {"10 eV": 0.364, "12 eV": 1.73, "15 eV": 4.26, "20 eV": 8.51, "30 eV": 14.3, "50 eV": 18.6, "70 eV": 19.1, "100 eV": 18.1, "200 eV": 13.9, "500 eV": 7.97, "1000 eV": 4.79}, "its_peak": {"eV": 66, "Å²": 19.1}, "BEB_rate_coefficient_for_Maxwellian_electrons_m³_per_s": {"kT = 2 eV": 8.3e-16, "kT = 3 eV": 5.8e-15, "kT = 5 eV": 3.3e-14, "kT = 10 eV": 1.5e-13}, "agreement": "Its first level, at 8.81 eV, is within 1% of ωB97M-V's vertical ionisation energy without its spin–orbit shift. Its peak is 11% above that on Hartree–Fock's levels, and its rate at kT = 3 eV is 12% above theirs."}, "in_ωB97M-V": {"dipole_moment_D": 1.67, "mean_polarisability_Å³": 15.6}, "atoms_in_ωB97X-D3(BJ)_Å": "I 0.000 0.000 0.000; C -1.934 0.771 0.050; C -2.122 2.145 0.124; C -3.415 2.653 0.159; C -4.507 1.796 0.121; C -4.306 0.423 0.047; C -3.018 -0.097 0.011; H -1.268 2.811 0.153; H -3.565 3.726 0.217; H -5.514 2.197 0.150; H -5.155 -0.252 0.017; H -2.858 -1.167 -0.048", "run_times": ["ωB97X-D3(BJ) relaxations of a neutral species, with its vibrations, and its single points in four functionals and with spin–orbit coupling, and its ions at that structure, its Hartree–Fock orbitals and its dipole in small fields, in PySCF (12 atoms): 674 s on 8 vCPUs (AMD EPYC).", "ωB97X-D3(BJ) single points of a neutral and its cation, with the neutral's Hartree–Fock orbitals and G0W0 levels, in PySCF (12 atoms): 76 s on 8 vCPUs (Intel Xeon)."]}